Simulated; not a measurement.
{"series": "Ions by the loss of H from GeH₄₋ₙIₙ, in the gas", "what_changes": "the number of H ligands that I replaces, n", "about": "These values are gathered from the members' own records, and the series may have further members that aren't given here. A pair of members is compared in the methods that have both. The methods disagree on it if two put it in opposite orders, each by more than any stated margin, and it's otherwise too close to tell if one is within that margin. Signs are counted likewise. A percentage is null where the mean size is within the margin. Agreement between methods doesn't show that they're right.", "quantities": [{"quantity": "the threshold at 0 K of dissociative attachment, with the electron on what is lost, in eV", "methods_and_checks": ["A threshold is the least energy that an electron has to bring for the parts at rest, with no barrier or resonance calculated, and a negative one means that the step gives out energy. Single points in PySCF, in a triple-zeta basis with diffuse functions (quadruple zeta for CCSD(T)), on ωB97X-D3(BJ) structures, with a shared spin–orbit shift and, unless the value is vertical, zero-point energy. A member may never have been made. Each ion has the lowest form that any start reached. Other isomers weren't searched for, and may lie lower. Thresholds of attachment aren't checked against measurements."], "members": [{"member": "e⁻ + GeH4 → GeH3 + H⁻", "ωB97M-V": 2.79, "PBE0-D3(BJ)": 2.88, "r²SCAN-D4": 2.8, "B2GP-PLYP-D3(BJ)": 3.01, "CCSD(T)": 2.88}, {"member": "e⁻ + GeH3I → GeH2I + H⁻", "ωB97M-V": 2.64, "PBE0-D3(BJ)": 2.71, "r²SCAN-D4": 2.62, "B2GP-PLYP-D3(BJ)": 2.86, "CCSD(T)": 2.75}, {"member": "e⁻ + GeH2I2 → GeHI2 + H⁻", "ωB97M-V": 2.44, "PBE0-D3(BJ)": 2.49, "r²SCAN-D4": 2.38, "B2GP-PLYP-D3(BJ)": 2.63, "CCSD(T)": 2.55}, {"member": "e⁻ + GeHI3 → GeI3 + H⁻", "ωB97M-V": 2.19, "PBE0-D3(BJ)": 2.22, "r²SCAN-D4": 2.1, "B2GP-PLYP-D3(BJ)": 2.36, "CCSD(T)": 2.29}], "agreement": {"margin": 0.05, "all methods": {"on_each_member's_sign": {"agree": 4, "disagree": 0}, "on_each_pair's_order": {"agree": 6, "disagree": 0}}, "PBE0-D3(BJ) against ωB97M-V": {"on_each_member's_sign": {"agree": 4, "disagree": 0}, "on_each_pair's_order": {"agree": 6, "disagree": 0}, "mean_difference": 0.06, "mean_absolute_difference_as_percent_of_the_mean_size": 2.4, "mean_absolute_difference_in_changes_between_members_as_percent_of_their_mean_size": 10.0}, "r²SCAN-D4 against ωB97M-V": {"on_each_member's_sign": {"agree": 4, "disagree": 0}, "on_each_pair's_order": {"agree": 6, "disagree": 0}, "mean_difference": -0.04, "mean_absolute_difference_as_percent_of_the_mean_size": 1.8, "mean_absolute_difference_in_changes_between_members_as_percent_of_their_mean_size": 17.0}, "B2GP-PLYP-D3(BJ) against ωB97M-V": {"on_each_member's_sign": {"agree": 4, "disagree": 0}, "on_each_pair's_order": {"agree": 6, "disagree": 0}, "mean_difference": 0.2, "mean_absolute_difference_as_percent_of_the_mean_size": 8.0, "mean_absolute_difference_in_changes_between_members_as_percent_of_their_mean_size": 9.0}, "CCSD(T) against ωB97M-V": {"on_each_member's_sign": {"agree": 4, "disagree": 0}, "on_each_pair's_order": {"agree": 6, "disagree": 0}, "mean_difference": 0.102, "mean_absolute_difference_as_percent_of_the_mean_size": 4.1, "mean_absolute_difference_in_changes_between_members_as_percent_of_their_mean_size": 3.5}}}, {"quantity": "the threshold at 0 K of dissociative ionisation, in eV", "methods_and_checks": ["A threshold is the least energy that an electron has to bring for the parts at rest, with no barrier or resonance calculated, and a negative one means that the step gives out energy. Single points in PySCF, in a triple-zeta basis with diffuse functions (quadruple zeta for CCSD(T)), on ωB97X-D3(BJ) structures, with a shared spin–orbit shift and, unless the value is vertical, zero-point energy. A member may never have been made. Each ion has the lowest form that any start reached. Other isomers weren't searched for, and may lie lower. The check that follows covers only the members that are marked as within it. On 16 measured thresholds of dissociative ionisation (of halomethanes, three hydrides and three carbonyls), ωB97M-V is off by a mean of 0.25 eV (2.1%), which passes the limit of 3% that was set beforehand, as do its trends."], "members": [{"member": "e⁻ + GeH4 → GeH3⁺ + H + 2 e⁻", "ωB97M-V": 11.45, "PBE0-D3(BJ)": 11.47, "r²SCAN-D4": 11.63, "B2GP-PLYP-D3(BJ)": 11.42, "CCSD(T)": 11.58}, {"member": "e⁻ + GeH3I → GeH2I⁺ + H + 2 e⁻", "ωB97M-V": 11.09, "PBE0-D3(BJ)": 11.01, "r²SCAN-D4": 11.1, "B2GP-PLYP-D3(BJ)": 10.99, "CCSD(T)": 11.14}, {"member": "e⁻ + GeH2I2 → GeHI2⁺ + H + 2 e⁻", "ωB97M-V": 10.83, "PBE0-D3(BJ)": 10.69, "r²SCAN-D4": 10.73, "B2GP-PLYP-D3(BJ)": 10.66, "CCSD(T)": 10.82}, {"member": "e⁻ + GeHI3 → GeI3⁺ + H + 2 e⁻", "ωB97M-V": 10.6, "PBE0-D3(BJ)": 10.43, "r²SCAN-D4": 10.45, "B2GP-PLYP-D3(BJ)": 10.39, "CCSD(T)": 10.56}], "agreement": {"margin": 0.05, "all methods": {"on_each_member's_sign": {"agree": 4, "disagree": 0}, "on_each_pair's_order": {"agree": 6, "disagree": 0}}, "PBE0-D3(BJ) against ωB97M-V": {"on_each_member's_sign": {"agree": 4, "disagree": 0}, "on_each_pair's_order": {"agree": 6, "disagree": 0}, "mean_difference": -0.0925, "mean_absolute_difference_as_percent_of_the_mean_size": 0.9, "mean_absolute_difference_in_changes_between_members_as_percent_of_their_mean_size": 22.4}, "r²SCAN-D4 against ωB97M-V": {"on_each_member's_sign": {"agree": 4, "disagree": 0}, "on_each_pair's_order": {"agree": 6, "disagree": 0}, "mean_difference": -0.015, "mean_absolute_difference_as_percent_of_the_mean_size": 1.0, "mean_absolute_difference_in_changes_between_members_as_percent_of_their_mean_size": 39.1}, "B2GP-PLYP-D3(BJ) against ωB97M-V": {"on_each_member's_sign": {"agree": 4, "disagree": 0}, "on_each_pair's_order": {"agree": 6, "disagree": 0}, "mean_difference": -0.127, "mean_absolute_difference_as_percent_of_the_mean_size": 1.2, "mean_absolute_difference_in_changes_between_members_as_percent_of_their_mean_size": 21.7}, "CCSD(T) against ωB97M-V": {"on_each_member's_sign": {"agree": 4, "disagree": 0}, "on_each_pair's_order": {"agree": 6, "disagree": 0}, "mean_difference": 0.0325, "mean_absolute_difference_as_percent_of_the_mean_size": 0.5, "mean_absolute_difference_in_changes_between_members_as_percent_of_their_mean_size": 20.3}}}, {"quantity": "the threshold at 0 K of dissociative attachment, with the electron on what remains, in eV", "methods_and_checks": ["A threshold is the least energy that an electron has to bring for the parts at rest, with no barrier or resonance calculated, and a negative one means that the step gives out energy. Single points in PySCF, in a triple-zeta basis with diffuse functions (quadruple zeta for CCSD(T)), on ωB97X-D3(BJ) structures, with a shared spin–orbit shift and, unless the value is vertical, zero-point energy. A member may never have been made. Each ion has the lowest form that any start reached. Other isomers weren't searched for, and may lie lower. Thresholds of attachment aren't checked against measurements."], "members": [{"member": "e⁻ + GeH4 → GeH3⁻ + H", "ωB97M-V": 1.92, "PBE0-D3(BJ)": 1.88, "r²SCAN-D4": 1.9, "B2GP-PLYP-D3(BJ)": 2.0, "CCSD(T)": 2.0}, {"member": "e⁻ + GeH3I → GeH2I⁻ + H", "ωB97M-V": 0.85, "PBE0-D3(BJ)": 0.85, "r²SCAN-D4": 0.86, "B2GP-PLYP-D3(BJ)": 0.92, "CCSD(T)": 0.94}, {"member": "e⁻ + GeH2I2 → GeHI2⁻ + H", "ωB97M-V": -0.07, "PBE0-D3(BJ)": -0.06, "r²SCAN-D4": -0.04, "B2GP-PLYP-D3(BJ)": -0.01, "CCSD(T)": 0.03}, {"member": "e⁻ + GeHI3 → GeI3⁻ + H", "ωB97M-V": -0.86, "PBE0-D3(BJ)": -0.87, "r²SCAN-D4": -0.85, "B2GP-PLYP-D3(BJ)": -0.83, "CCSD(T)": -0.76}], "agreement": {"margin": 0.05, "all methods": {"on_each_member's_sign": {"agree": 3, "disagree": 0, "too_close_to_tell": 1}, "on_each_pair's_order": {"agree": 6, "disagree": 0}}, "PBE0-D3(BJ) against ωB97M-V": {"on_each_member's_sign": {"agree": 4, "disagree": 0}, "on_each_pair's_order": {"agree": 6, "disagree": 0}, "mean_difference": -0.01, "mean_absolute_difference_as_percent_of_the_mean_size": 1.6, "mean_absolute_difference_in_changes_between_members_as_percent_of_their_mean_size": 1.7}, "r²SCAN-D4 against ωB97M-V": {"on_each_member's_sign": {"agree": 3, "disagree": 0, "too_close_to_tell": 1}, "on_each_pair's_order": {"agree": 6, "disagree": 0}, "mean_difference": 0.0075, "mean_absolute_difference_as_percent_of_the_mean_size": 1.9, "mean_absolute_difference_in_changes_between_members_as_percent_of_their_mean_size": 1.6}, "B2GP-PLYP-D3(BJ) against ωB97M-V": {"on_each_member's_sign": {"agree": 3, "disagree": 0, "too_close_to_tell": 1}, "on_each_pair's_order": {"agree": 6, "disagree": 0}, "mean_difference": 0.06, "mean_absolute_difference_as_percent_of_the_mean_size": 6.5, "mean_absolute_difference_in_changes_between_members_as_percent_of_their_mean_size": 1.7}, "CCSD(T) against ωB97M-V": {"on_each_member's_sign": {"agree": 3, "disagree": 0, "too_close_to_tell": 1}, "on_each_pair's_order": {"agree": 6, "disagree": 0}, "mean_difference": 0.0925, "mean_absolute_difference_as_percent_of_the_mean_size": 10.0, "mean_absolute_difference_in_changes_between_members_as_percent_of_their_mean_size": 0.8}}}]}